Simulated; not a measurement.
{"property": "binding of a point defect to a dislocation", "host": "Ge", "host_structure": "diamond-cubic", "dislocation": "90° Shockley partial", "burgers_vector": "1/6⟨112⟩, 2.32 Å long", "line": "⟨110⟩", "glide_plane": "{111}", "form": "glide set, with the double-period reconstruction", "defect": "Pd in place of Ge", "series": ["Substitutes for Ge, and its vacancy, at the 90° Shockley partial (double period) in Ge, by defect", "Pd in place of Ge at the dislocations of Ge, by dislocation", "Substitutional Pd at the 90° Shockley partial (double period) in diamond-cubic elements, by host"], "definition": "The defect's energy in the perfect crystal less that at its best place found at the core, each over the same cell without it, so that a positive value means attraction. The defect is defined by the atoms added and removed, and may take any shape. The main value has the Fermi level at the middle of each method's own gap, and on each side the charge that HSE06 makes stable there, among those found. The cores' own bands keep their filling.", "cell": "A periodic cell of 576 atoms, 16.1 Å long along the line, has two straight dislocations of opposite sign, joined by a ribbon of intrinsic stacking fault. Each lies 20 Å from the nearest other, and the cell was strained to cancel its mean stress, except along the line. One dislocation takes the defect.", "method": "Plane-wave PAW DFT in our DFT code, at 0 K, with no vibrations or spin–orbit coupling. Every run has a cutoff of 330 eV (the middle of its fade, and below the program's default for many elements), with our DFT code's larger frozen core for Ge, and Gaussian smearing of 0.01 eV. r²SCAN relaxed the structures, at its own lattice. The values in HSE06 and a dielectric-dependent r²SCAN hybrid (5.6% exact exchange, which is 1/ε∞ in r²SCAN) are single points on those. Each supercell's energy follows our DFT code's search for lower electronic states, magnetic ones included. The reference is a perfect supercell of 576 atoms with the same length along the line. Forces are under 0.02 eV/Å, at the k-point (¼, ¼, ¼). Charged cells have Kumagai and Oba's correction, with r²SCAN's static permittivity (a mean of 17.7), and the two cells are aligned by the potential at the atoms farthest from the cores. A charge counts only where our own test finds its carriers bound to the defect, and not spread through the cell or along a core. A carrier that only a hybrid's own relaxation would trap is missed.", "search": "At the core the learned potential PET-MAD made 79 relaxations, from unlike sites and from random leaps. At each charge of the main search another learned potential relaxed 59 starts. DFT relaxed 18 structures: the lowest of those and some sites picked for their strain or bonding, and at other charges its own lowest and some with a bond opened. The perfect crystal was searched likewise, with 5 in DFT.", "known_errors": "This kind of calculation missed its small check against measurements. In Si, r²SCAN binds neutral O 44% and neutral B 90% more strongly than measured, and neutral Au 53% more weakly, though measurements average over sites. A weaker check of sites, mostly against images of nitride alloys, passed with 9 of 10: in eight cases in GaN, AlN and diamond (four from one experiment) r²SCAN puts the solute on the observed side of the core, as its size alone would, and in GaN it picks the dislocation that gathers more Al, but not the one that gathers more Mg. Binding energies in other hosts, and the charge levels, are unchecked. In 15 repeats, a cell with 1.8 times the atoms changed r²SCAN's binding by 0.025 eV (3%) on average, and by up to 0.08 eV (20%) for a charged dopant in GaAs. In 5, a longer line changed it by 0.016 eV (1%) on average. In 29 random cases, two searches from different seeds, one twice as wide and neither with exchanges of atoms, gave main values within 0.05 eV in 25. For a vacancy and an interstitial in SiC they differed by 0.6 and 0.7 eV (19 and 66%). In 6 cases the energy at some charge differed by over 0.1 eV, so the other charges and the levels are less sure. On 67 bindings in 14 semiconductors, r²SCAN in VASP differed by 0.024 eV (2%) on average, and at most by 0.18 eV (43%), for Cu in InP. That leaves out five in which VASP ended in another spin state, and those in which it gave no value. In 58 tests of r²SCAN, PBEsol and RPBE on small cells, these settings gave forces within 0.5% of those at 600 eV with the default cores.", "doubts": ["Some of these results are doubtful; see the notes after them."], "charge": {"at_the_core": -2, "in_the_perfect_crystal": 0}, "binding_energy_eV": {"r²SCAN": 0.98, "HSE06": 1.25, "dielectric-dependent r²SCAN hybrid": 1.08}, "agreement": "All find attraction. They span 0.27 eV, or 24% of their mean size.", "by_charge": {"+2": {"r²SCAN at the core": "leaves holes in a band", "r²SCAN in the perfect crystal": "4 Ge at 2.42–2.43 Å, 0.0 μB"}, "+1": {"r²SCAN at the core": "not calculated", "r²SCAN in the perfect crystal": "4 Ge at 2.42 Å, 1.0 μB"}, "0": {"r²SCAN at the core": "4 Ge at 2.42–2.46 Å, 0.0 μB", "r²SCAN in the perfect crystal": "4 Ge at 2.40–2.41 Å, 0.0 μB", "binding_eV": {"r²SCAN": 0.94, "HSE06": 1.09}}, "−1": {"r²SCAN at the core": "4 Ge at 2.36–2.44 Å, 1.0 μB", "r²SCAN in the perfect crystal": "4 Ge at 2.38–2.41 Å, 1.0 μB", "binding_eV": {"r²SCAN": 1.12, "HSE06": 1.21}}, "−2": {"r²SCAN at the core": "4 Ge at 2.36–2.43 Å, 0.0 μB", "r²SCAN in the perfect crystal": "4 Ge at 2.37–2.38 Å, 0.0 μB, and metastable, as freeing carriers to a band gains 0.14 eV"}}, "charge_levels": {"about": "Transitions between the charges that count, in eV above the perfect crystal's valence edge, so with no shallow, hydrogen-like ones. HSE06 has only the charges that r²SCAN makes stable in or near its gap, at the core or in the crystal. The core's are given only within the window in which the clean core stays neutral, as judged by the clean array's bands and by opening a bond to trap two carriers.", "r²SCAN": {"crystal's_gap": 0.34, "in_the_perfect_crystal": {"+1/0": 0.03, "0/−1": 0.31}, "window": [0.02, 0.24], "at_the_core": {"0/−1": 0.14, "−1/−2": 0.16}, "binding_eV_with_the_Fermi_level_at_the_window's_ends": [0.93, 1.12]}, "HSE06": {"crystal's_gap": 0.77, "in_the_perfect_crystal": {"+1/0": 0.07, "0/−1": 0.44, "−1/−2": 0.65}, "window": [0.04, 0.61], "at_the_core": {"0/−2": 0.31}, "binding_eV_with_the_Fermi_level_at_the_window's_ends": [1.06, 1.53]}}, "by_place": {"about": "r²SCAN's binding at each unlike place that it relaxed, with the charge 0 there and in the perfect crystal.", "columns": ["x from the core's middle (Å)", "y", "the clean site's volume (% over the crystal's)", "nearest atoms", "binding (eV)"], "rows": [[-2.6, -0.5, 4.0, "4 Ge at 2.42–2.46 Å", 0.94], [2.8, -0.5, 3.1, "4 Ge at 2.42–2.46 Å", 0.93], [0.7, 0.3, 2.6, "4 Ge at 2.35–2.46 Å", 0.86], [1.0, -0.5, 0.6, "4 Ge at 2.41–2.47 Å", 0.86], [-0.4, 0.2, 2.5, "4 Ge at 2.36–2.47 Å", 0.84], [2.4, 3.5, 7.2, "4 Ge at 2.42–2.47 Å", 0.36], [-2.4, -3.8, -5.8, "4 Ge at 2.38–2.40 Å", 0.14], [-9.2, 9.4, 0.2, "4 Ge at 2.40–2.41 Å", 0.04, "between the dislocations"]]}, "structures_in_r²SCAN": {"about": "Of the main states. Atoms are given in Å from the guest, with z along the line, and at the core y normal to {111}. The crystal's nearest neighbours are 2.46 Å apart. A Löwdin charge depends on its basis, and suits only a comparison of the two places.", "clean_core": {"period_ang": 8.03, "in_8.03_ang_of_line": {"rings_of_3_4_5_or_7_atoms": {"5": 4, "7": 8}, "atoms_without_their_four_usual_neighbours": {}}, "shortest_and_longest_bonds_ang": {"Ge–Ge": [2.4, 2.58]}, "least_and_greatest_bond_angle_deg": [94, 134]}, "at_the_core": {"ang_from_the_core's_middle": 1.0, "side": "level with its middle", "clean_site's_Voronoi_volume_percent_over_the_crystal's": 2.6, "clean_site's_neighbours": {"Ge": 4}, "electron's_potential_energy_at_the_clean_site_over_the_far_atoms'_eV": 0.01, "nearest_atoms": "4 Ge at 2.36–2.43 Å", "ang_off_its_site": 0.09, "host_atoms_that_moved_over_0.3_bonds": 0, "Lowdin_charge_e": 0.39, "moment_added_to_the_cell_muB": 0.0, "charge_correction_eV": 0.16, "atoms": ["Pd 0.00 0.00 0.00", "Ge -1.17 -0.95 -1.82", "Ge 2.09 -1.09 -0.43", "Ge -0.92 2.19 -0.31", "Ge -0.04 -0.92 2.25", "Ge 1.47 3.08 -0.40", "Ge 3.31 -0.15 1.48", "Ge -3.56 -1.04 -0.68", "Ge -0.70 -3.30 1.75", "Ge 3.03 -0.18 -2.51", "Ge 2.79 2.29 1.58", "Ge -2.09 3.18 1.63", "Ge -0.80 -3.38 -2.28", "Ge 2.17 -1.11 3.41", "Ge 0.29 -4.27 -0.28", "Ge -1.50 -0.13 4.03", "Ge 2.76 2.30 -2.41", "Ge 2.57 -3.48 -0.40", "Ge -1.58 -0.09 -4.10"]}, "in_the_perfect_crystal": {"nearest_atoms": "4 Ge at 2.40–2.41 Å", "ang_off_its_site": 0.01, "host_atoms_that_moved_over_0.3_bonds": 0, "Lowdin_charge_e": 0.4, "moment_added_to_the_cell_muB": 0.0, "relaxation_volume_from_the_cell's_pressure_ang3": -1.5, "atoms": ["Pd 0.00 0.00 0.00", "Ge 0.98 -0.88 -2.01", "Ge 1.16 -0.64 2.01", "Ge -2.24 -0.87 -0.17", "Ge 0.07 2.40 0.15", "Ge 3.34 -0.01 -1.95", "Ge 1.13 -3.15 1.95", "Ge -3.37 -0.01 1.90", "Ge -1.11 3.19 -1.91", "Ge -2.34 -3.31 -0.05", "Ge 0.02 0.03 4.05", "Ge 2.34 3.31 0.04", "Ge -0.03 -0.02 -4.06", "Ge 1.14 -3.32 -2.05", "Ge 3.51 0.03 2.05", "Ge -1.15 3.32 2.06", "Ge -3.51 -0.02 -2.07"]}}, "notes_on_the_results": {"doubts": ["Our DFT code warned of gap_may_close in HSE06 and the dielectric-dependent r²SCAN hybrid."]}, "run_times": ["r²SCAN relaxation of the host alone in the dipole's cell, with a search for lower electronic states, in our DFT code (576 atoms): 376 s on 32 vCPUs (AMD EPYC).", "a search of a defect's sites and shapes, with the learned potential PET-MAD, 2 runs (576 atoms): 291 to 349 s each on 16 vCPUs (AMD EPYC, Intel Xeon).", "r²SCAN relaxation of the defect in the dipole's cell, with a search for lower electronic states, in our DFT code, 18 runs (576 atoms): 38 to 71 s each on one H100.", "relaxations with a learned potential, and not DFT, 9 runs (576 atoms): 5 to 12 s each on one shared H100.", "HSE06 single point of the defect in the dipole's cell, with a search for lower electronic states, in our DFT code, 3 runs (576 atoms): 58 to 65 s each on one H100.", "HSE06 single point of the host alone in the dipole's cell, with a search for lower electronic states, in our DFT code (576 atoms): 48 s on one H200.", "r²SCAN relaxation of carriers that the clean core traps, in the dipole's cell, with a search for lower electronic states, in our DFT code, 2 runs (576 atoms): 417 to 443 s each on 32 vCPUs (AMD EPYC).", "dielectric-dependent r²SCAN hybrid single point of the defect in the dipole's cell, with a search for lower electronic states, in our DFT code (576 atoms): 74 s on one H100.", "dielectric-dependent r²SCAN hybrid single point of the host alone in the dipole's cell, with a search for lower electronic states, in our DFT code (576 atoms): 61 s on one H200.", "r²SCAN relaxation of the host alone in the perfect supercell, with a search for lower electronic states, in our DFT code (576 atoms): 359 s on 32 vCPUs (AMD EPYC).", "r²SCAN relaxation of the defect in the perfect supercell, with a search for lower electronic states, in our DFT code, 5 runs (576 atoms): 49 to 65 s each on one H100.", "HSE06 single point of the defect in the perfect supercell, with a search for lower electronic states, in our DFT code, 5 runs (576 atoms): 61 to 76 s each on one H100.", "HSE06 single point of the host alone in the perfect supercell, with a search for lower electronic states, in our DFT code (576 atoms): 46 s on one H200.", "dielectric-dependent r²SCAN hybrid single point of the defect in the perfect supercell, with a search for lower electronic states, in our DFT code (576 atoms): 71 s on one H100.", "dielectric-dependent r²SCAN hybrid single point of the host alone in the perfect supercell, with a search for lower electronic states, in our DFT code (576 atoms): 62 s on one H200."]}